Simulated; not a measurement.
{"material": "amorphous B₀.₆Si₀.₄O₁.₇ on GaN", "family": "amorphous insulators on GaN and silicon carbide", "design": {"channel": "GaN", "host": "B", "guest": "Si", "share": 0.4, "nitrogen": 0}, "what": "band alignment of amorphous B₀.₆Si₀.₄O₁.₇ on GaN(0001)", "method": "The line-up is the mean of 10 stacks in r²SCAN, and the insulator's edges are the median of 6 vibrating cells in dielectric-dependent PBE0. All were quenched with the learned potential PET-MAD. The channel's edges are HSE06's, with spin–orbit coupling. The code is our DFT code, but for the channel's lattice and spin–orbit shift and the permittivity, which are VASP's. The interfaces are abrupt, with no interlayer. A stack has a gap if r²SCAN gives it over 0.3 eV at its one k-point. The others are averaged in, and the barriers are unsound if they are the majority. The optical permittivity is from r²SCAN in VASP.", "check_against_measurements": {"summary": "Barriers for holes were compared with 18 photoemission values from three groups, mostly of simple oxides on GaN. A change of insulator within one group's values was 0.63 eV off, against 1.03 eV for predicting no change, but among the metal oxides alone it was hardly better than predicting no change. Barriers for electrons failed the same check (1.6 eV off, no better than no change), and oxynitrides, the interface's own dipole and the other properties are unchecked.", "properties": {"barrier for holes": {"bar": "missed, with an error in a change of 0.63 eV, where 0.5 was allowed and predicting no change gives 1.03", "least_change_taken_as_resolved": "0.65 eV"}}, "failed": {"barrier for electrons": "an error in a change of 1.63 eV, against a bar of 0.50 and 1.60 for predicting no change"}}, "known_limit": "Against 12 measured cases on GaN and SiC, ten of this method's conduction edges were within about 0.8 eV, as often high as low. MgO's was about 3 eV too low, and that of an oxide of Al and Ti 1.5 eV too high. So a change in the barrier for electrons between insulators was no better than predicting none.", "caveats": ["By our own rule, a cell is partly crystallised if its cations' strongest Bragg peak is over half a perfect crystal's. Glassy ones have 0.15 to 0.4 of it, and some lie between.", "The hybrid's gaps of these glasses can miss those of real films by about 2 eV either way. Silica's is 9.9 eV against a measured 8.9 (Afanas'ev and Stesmans, 2000), and MgO's barriers on GaN are 2.3 eV for holes and 0.1 for electrons, against a measured 1.2 and 2.8 (Supardan and colleagues, 2019)."], "percent_of_stacks_with_a_gap": 100.0, "channel_gap_ev": 3.154, "values": {"electron_barrier_ev": 4.681, "hole_barrier_ev": 2.654, "insulator_gap_ev": 10.489, "density_g_cm3": 1.827, "optical_permittivity": 2.0}, "standard_errors_of_sampling": {"electron_barrier_ev": 0.226, "hole_barrier_ev": 0.226, "insulator_gap_ev": 0.022, "density_g_cm3": 0.03, "optical_permittivity": 0.016}, "partly_crystallised_but_counted_with_the_rest": {"stacks": "0 of 10", "cells_of_the_glass": "0 of 6"}, "definitions": "The barrier for holes is the channel's valence edge less the insulator's, and that for electrons is the insulator's conduction edge less the channel's. By our own rule, the glass's valence edge passes over one filled level for every 20 anions, which in oxides usually puts it 0.2 to 0.7 eV under the highest, and with nitrogen can put it further. Its conduction edge passes over up to as many empty levels that are spread over fewer than ten atoms.", "run_times": ["r²SCAN and HSE06 on the channel's crystal in our DFT code (4 atoms): 11 s on 16 vCPUs (Intel Xeon).", "melt, quench and vibrations of the glass with PET-MAD, 6 runs (127 atoms): 986 to 2,256 s each on 4 vCPUs (AMD EPYC, Intel Xeon).", "r²SCAN relaxation of the glass in our DFT code, 6 runs (127 atoms): 187 to 671 s each on 16 vCPUs (AMD EPYC).", "levels of the glass in our DFT code, once with HSE06 and twice with dielectric-dependent PBE0, 6 runs (127 atoms): 265 to 367 s each on 16 vCPUs (AMD EPYC, Intel Xeon).", "melt and quench of the insulator on the channel with PET-MAD, 10 runs (312 atoms): 804 to 2,173 s each on 16 vCPUs (AMD EPYC, Intel Xeon).", "r²SCAN relaxation of the stack in our DFT code, 10 runs (402 atoms): 399 to 2,012 s each on 16 vCPUs (AMD EPYC, Intel Xeon)."]}